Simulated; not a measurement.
{"property": "core-level binding energies and their shifts (XPS)", "surface": "hydroxylated monoclinic HfO₂(-111), with 2.3 terminal OH and 2.3 bridging OH per nm²", "species": "PhSH (benzenethiol), adsorbed whole. Its S is bonded to 1 Hf of the surface. It donates 1 hydrogen bond.", "structure_from": "r²SCAN+rVV10 in our DFT code relaxed it, after a search with a learned potential. It's the lowest structure found in which the adsorbate stays whole, and its reactions, which may lead lower, weren't searched for. In that functional it lies at -1.34 eV from the clean slab and the free adsorbate.", "series": ["Core levels after adsorption of H2S and the thiols, RSH, on hydroxylated monoclinic HfO₂(-111), with 2.3 terminal OH and 2.3 bridging OH per nm², changing the group R", "Core levels after adsorption of substituted benzenes on hydroxylated monoclinic HfO₂(-111), with 2.3 terminal OH and 2.3 bridging OH per nm², changing the substituent", "Core levels after adsorption of PhSH on hydroxylated crystalline oxides, changing the oxide", "Core levels after adsorption of PhSH on the metals, nitrides and oxides that meet in selective deposition, changing the surface"], "slab": "The slab was cut from the bulk crystal, with 3 trilayers, of which the lowest is held. Water was split on it, at places that were sought with the learned potential PET-MAD and ranked in r²SCAN+rVV10. Its back has the same ending, which is held too. Here its cell has 18 H, 78 O, 36 Hf, S and 6 C in all, on 1.31 nm², which makes 0.76 of the added species per nm². A terminal OH can lean over to bridge two Hf at almost no change of energy, so an adsorbate can move it. On the like face of ZrO₂ every OH is bridging.", "definition": "A binding energy is the energy that takes one electron out of that atom's core shell, with the other electrons relaxed and the nuclei held, as in the main line of an X-ray photoelectron spectrum (XPS). It counts from the clean face's vacuum level, with the substrate's own lines held where they are on the clean face, as spectra are aligned in practice. A measured spectrum counts from the sample's Fermi level, and so lies several eV lower, so it's the distances between the lines here, the substrate's included, that compare with one. A shift is this line less the other, so that a positive one is a higher binding energy. Its initial-state part is the change in the depth of the shell's Kohn–Sham level without a hole, and its final-state part is the rest, which is negative where the hole is better screened. Satellites, multiplets and vibrations are left out.", "method": "Plane-wave PAW DFT in VASP 6.6.1, in r²SCAN, HSE06 and PBEsol, all on that one structure, with a cutoff of 450 eV, real-space projectors, Gaussian smearing of 0.05 eV, the Γ point, and the Coulomb kernel cut off across the vacuum. The PAW files are H, O, Hf_sv_GW, S_GW and C. Each energy is the difference of two self-consistent total energies, with and without the hole (ΔSCF). The hole is spherical and has no spin, and the rest of the core is frozen. The runs have no spin. The electron leaves the slab. Our own classical correction turns the thin slab, with a hole in every cell, into a thick solid with one hole. It treats the hole as a charge in a layered dielectric (after Komsa and Pasquarello, Phys. Rev. Lett. 110, 095505, 2013), whose permittivity is the slab's own answer to a field in r²SCAN. With a hole the bands' fillings are held, with few or no empty bands, so VASP's warnings of too few bands and of their order are expected. The energy is minimised until a step gains under 3 meV, or for at most 16 steps (twice, if those still gain over 30), in PBEsol from the ground state's orbitals, and then in each other functional from the last one's. That aims at the state which grows out of the ground state, though where the hole pulls an empty level down, electrons can drift into it. Charges are Bader's, from critic2, and count the hole's own. They're only a rough guide to a shift, since a hole makes its atom's basin swell, and the border between two atoms of one element moves easily. So a species' gain of Bader electrons overstates what the hole draws from the slab, most of all where its atom is bonded to the surface. A bond here is a distance within about 0.4 Å of the sum of two covalent radii.", "scale": "The calculation gives only differences, so each functional is made to match one measured line of each element, which no shift depends on: S 2p3/2 at 170.2 eV in H2S gas (as given by Jolly, 1980); C 1s at 290.84 eV in CH4 gas (as given by Wang and Chong, 2025); Hf 4f7/2 at 14.2 eV from the Fermi level in hafnium (as given by the X-Ray Data Booklet), with HSE06 made to match r²SCAN on HfCl4 gas instead; O 1s at 539.9 eV in H2O gas (as given by Ozaki et al., 2016). ", "known_errors": "Our lab check was on OH, water and small molecules on oxides, half of them on TiO₂. r²SCAN missed 14 measured shifts between two lines of one element in one sample by 0.30 eV on average, or 11% of their mean size (HSE06 by 0.31 eV and PBEsol by 0.29 eV), and by 1.1 at most, and had the right sign in 14 of the 14 of 0.2 eV or more. It missed 4 distances between lines of unlike elements by 0.34 eV on average, or 0.16% (HSE06 by 0.26 eV and PBEsol by 0.53 eV), and by 0.5 at most. That met our own marks. It had no case like this one, with such a species on this sort of substrate, so these values' errors may be larger. A transition metal's own line in a compound is less sure: r²SCAN missed 6 measured shifts of Ti, Cr, Fe and Co between gases by 0.45 eV on average, or 18% (HSE06 by 0.30 eV). The scale of Hf is set in a metallic crystal, and carries over to other materials less well. On such scales r²SCAN's binding energies of gases were off from measurements by -0.1 to +0.1 eV for Sn, -1.2 to -0.3 eV for Ti, -1.1 to -0.3 eV for Cr, +0.3 to +0.4 eV for Fe and +0.2 to +0.9 eV for Co (at most 0.3%), and no other element was tested. A distance between such a line and another element's has that error too, and shifts between like compounds should be surer. On the molecules by which we chose the PAW files, r²SCAN's shifts differed on average from those of all-electron PySCF, whose whole core relaxes, by 0.29 eV for S (6%; 6 molecules; 0.05 eV in the final-state part alone), 0.05 eV for C (1%; 10 molecules; 0.03 eV in the final-state part alone), 0.04 eV for Hf (2%; 3 molecules; 0.25 eV in the final-state part alone) and 0.03 eV for O (2%; 8 molecules; 0.05 eV in the final-state part alone). In tests on a few insulators and semiconductors, a line moved by 0.03 eV on average and 0.16 at most with the holes twice as far apart, at the same coverage (21 holes, in PBEsol); by 0.03 eV on average and 0.10 at most with a thicker slab (9 holes, in PBEsol); by 0.01 eV on average and 0.08 at most with a finer k-mesh (15 holes, in PBEsol); by 0.03 eV on average and 0.13 at most with a cutoff of 600 eV and exact projectors (9 holes, in r²SCAN). Between our thin slabs of one compound, the distance of the substrate's own lines from each other varies by up to about 0.4 eV (0.7 in SrTiO₃). No shift of a surface species from a free molecule was checked against measurements, and such a one also has the error of the face's vacuum level. The lines are for this coverage, and include the field of the species in the other cells. In three PBEsol tests outside metals, a quarter of the coverage moved a line by 0.14 to 0.37 eV, or 14 to 27% of the species' change to the vacuum level. A line also depends on its structure: bonds 0.02 Å shorter moved one molecule's Hf 4f by 0.22 eV.", "substrate": {"about": "Its own lines are of a hole on one atom near the clean slab's middle, which is only 5 Å under its outermost atoms, moved by their initial-state shifts to the mean of that element's atoms there.", "binding_energy_eV": {"Hf 4f7/2": {"r²SCAN": 21.33, "HSE06": 21.31, "PBEsol": 20.97}, "O 1s": {"r²SCAN": 535.2, "HSE06": 535.2, "PBEsol": 535.35}}, "standard_deviation_of_those_atoms'_levels_in_r²SCAN_eV": {"Hf": 0.05, "O": 0.21}, "electronic_permittivity_in_the_slab's_middle_in_r²SCAN": 4.5, "change_of_the_vacuum_level_from_the_clean_face's_in_r²SCAN_eV": -0.2}, "lines": [{"line": "S 2p3/2", "atom": "S1", "which_is": "S in PhSH, bonded to H and C, and to Hf of the surface", "atoms_like_it_with_itself": 1, "bond_lengths_ang": {"H": [1.39], "C": [1.77], "surface Hf": [2.89]}, "hydrogen_bonds": ["donated to O, 1.74 Å from the H"], "height_over_the_clean_face's_outermost_heavy_atom_ang": 1.0, "binding_energy_eV": {"r²SCAN": 168.32, "HSE06": 168.39, "PBEsol": 168.3}, "shifts": [{"from": "free PhSH's S bonded to H and C", "eV": {"r²SCAN": -1.08, "HSE06": -1.03, "PBEsol": -1.13}, "initial-state_part_in_r²SCAN_eV": 0.36, "final-state_part_in_r²SCAN_eV": -1.44}], "in_r²SCAN": {"bader_charge_without_and_with_the_hole_e": [-0.14, -0.14], "species'_gain_of_bader_electrons_with_the_hole": 0.2, "correction_for_the_hole's_images_already_included_eV": 2.69}}, {"line": "C 1s", "atom": "C2", "which_is": "C in PhSH, bonded to 2 C and S", "atoms_like_it_with_itself": 1, "bond_lengths_ang": {"C": [1.39, 1.39], "S": [1.77]}, "height_over_the_clean_face's_outermost_heavy_atom_ang": 1.6, "binding_energy_eV": {"r²SCAN": 290.39, "HSE06": 290.46, "PBEsol": 290.42}, "shifts": [{"from": "free PhSH's C bonded to 2 C and S", "eV": {"r²SCAN": -0.76, "HSE06": -0.74, "PBEsol": -0.82}, "initial-state_part_in_r²SCAN_eV": 0.37, "final-state_part_in_r²SCAN_eV": -1.13}], "in_r²SCAN": {"bader_charge_without_and_with_the_hole_e": [-0.27, -1.24], "species'_gain_of_bader_electrons_with_the_hole": 0.14, "correction_for_the_hole's_images_already_included_eV": 2.79}}, {"line": "C 1s", "atom": "C3", "which_is": "C in PhSH, bonded to H and 2 C", "atoms_like_it_with_itself": 5, "bond_lengths_ang": {"H": [1.08], "C": [1.39, 1.39]}, "height_over_the_clean_face's_outermost_heavy_atom_ang": 2.2, "binding_energy_eV": {"r²SCAN": 289.74, "HSE06": 289.81, "PBEsol": 289.75}, "shifts": [{"from": "free PhSH's C bonded to H and 2 C (the one at 290.36 eV in r²SCAN, 1.39 and 1.39 Å from its heavy neighbours)", "eV": {"r²SCAN": -0.62, "HSE06": -0.61, "PBEsol": -0.68}, "initial-state_part_in_r²SCAN_eV": 0.4, "final-state_part_in_r²SCAN_eV": -1.02}], "in_r²SCAN": {"bader_charge_without_and_with_the_hole_e": [0.0, -1.21], "species'_gain_of_bader_electrons_with_the_hole": 0.12, "range_of_the_like_atoms'_initial-state_shifts_from_this_one_eV": [-0.08, 0.1], "correction_for_the_hole's_images_already_included_eV": 2.84}}, {"line": "Hf 4f7/2", "atom": "Hf4", "which_is": "surface Hf bonded to 6 O, and to S of the species", "atoms_like_it_with_itself": 1, "bond_lengths_ang": {"O": [2.03, 2.11, 2.12, 2.15, 2.16, 2.25], "species S": [2.89]}, "height_over_the_clean_face's_outermost_heavy_atom_ang": -1.8, "binding_energy_eV": {"r²SCAN": 21.37, "HSE06": 21.36, "PBEsol": 21.01}, "shifts": [{"from": "the substrate's own line", "eV": {"r²SCAN": 0.04, "HSE06": 0.05, "PBEsol": 0.04}, "initial-state_part_in_r²SCAN_eV": 0.07, "final-state_part_in_r²SCAN_eV": -0.03}], "in_r²SCAN": {"bader_charge_without_and_with_the_hole_e": [2.62, 2.73], "correction_for_the_hole's_images_already_included_eV": 2.36}}], "agreement_of_the_functionals": {"shifts_whose_sign_they_agree_on": 3, "shifts_whose_sign_they_disagree_on": 0, "other_shifts_within_0.1_eV_of_zero_in_one_or_more": 1, "their_mean_span": "0.07 eV, or 11% of the shifts' mean size"}, "clean_face's_top_atoms'_binding_energies_in_r²SCAN_eV": ["Hf bonded to 7 O, 1.9 Å deep: 21.28", "Hf bonded to 7 O, 2.2 Å deep: 21.59", "Hf bonded to 6 O, 1.9 Å deep: 21.52"], "structure": {"about": "In Å, with z along the outward normal. The atoms with lines are numbered, and the rest of the species and the slab's nearest atoms follow.", "cell_ang": [[11.87, 0.0, 0.0], [-4.945, 11.033, 0.0], [0.0, 0.0, 24.0]], "atoms": ["S1 0.00 0.00 0.00", "C2 -0.98 -1.37 0.55", "C3 -3.14 -2.24 1.15", "Hf4 -0.49 0.03 -2.84", "C -0.45 -2.66 0.61", "C -1.27 -3.73 0.93", "C -2.62 -3.53 1.20", "C -2.33 -1.16 0.83", "H 1.16 -0.72 -0.26", "H 0.61 -2.81 0.44", "H -0.84 -4.73 0.97", "H -3.27 -4.36 1.45", "H -4.19 -2.07 1.35", "H -2.75 -0.16 0.77", "O 2.39 -1.73 -0.95", "O -0.42 -0.21 -4.86", "H 1.62 -3.45 -1.26", "O -1.74 -1.56 -2.22", "O 1.55 0.59 -2.77", "O 0.64 -1.80 -2.90", "O -0.92 2.09 -2.37", "O -2.55 0.47 -3.64", "H -3.12 -5.57 -0.50", "H 3.23 -1.76 -0.48", "H -2.41 1.82 -0.51", "H -4.03 0.27 -1.26", "O 1.10 -4.19 -1.64", "O -3.23 1.84 -1.01", "O -3.93 -5.56 -1.02", "O -4.56 -0.47 -1.64", "Hf 2.62 -1.25 -2.97", "Hf -0.63 -3.40 -2.66", "Hf -2.20 0.60 -5.73", "Hf -3.51 -1.52 -3.24", "O -1.56 -5.31 -2.32", "Hf -2.98 2.43 -2.95"]}, "run_times": ["the ground state of a slab in VASP, in PBEsol and then r²SCAN and then HSE06, with its answer to a field (139 atoms): 3,931 s on 16 vCPUs (AMD EPYC).", "a core hole of a slab in VASP, in PBEsol and then r²SCAN and then HSE06, 4 runs (139 atoms): 2,093 to 3,084 s each on 16 vCPUs (AMD EPYC, Intel Xeon)."]}